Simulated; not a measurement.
{"material": "amorphous Ti₀.₉Ba₀.₁O₁.₆₃N₀.₁₈ on 4H-SiC", "family": "amorphous insulators on GaN and silicon carbide", "design": {"channel": "4H-SiC", "host": "Ti", "guest": "Ba", "share": 0.1, "nitrogen": 0.1}, "what": "one cell of amorphous Ti₀.₉Ba₀.₁O₁.₆₃N₀.₁₈", "formula": "Ba4Ti33N6O61", "method": "Quenched from the melt with the learned potential PET-MAD, which also gave the vibrations, and relaxed with its cell in r²SCAN (our DFT code). The gap with vibrations is from one snapshot, so its difference from the gap at rest is noisy. A gap is at Γ. It passes over one filled level for every 20 anions, and up to as many empty ones that are spread over fewer than ten atoms. The optical permittivity is from r²SCAN in VASP.", "check_against_measurements": {"summary": "Barriers for holes were compared with 18 photoemission values from three groups, mostly of simple oxides on GaN. A change of insulator within one group's values was 0.63 eV off, against 1.03 eV for predicting no change, but among the metal oxides alone it was hardly better than predicting no change. Barriers for electrons failed the same check (1.6 eV off, no better than no change), and oxynitrides, the interface's own dipole and the other properties are unchecked.", "properties": {"barrier for holes": {"bar": "missed, with an error in a change of 0.63 eV, where 0.5 was allowed and predicting no change gives 1.03", "least_change_taken_as_resolved": "0.65 eV"}}, "failed": {"barrier for electrons": "an error in a change of 1.63 eV, against a bar of 0.50 and 1.60 for predicting no change"}}, "known_limit": "Against 12 measured cases on GaN and SiC, ten of this method's conduction edges were within about 0.8 eV, as often high as low. MgO's was about 3 eV too low, and that of an oxide of Al and Ti 1.5 eV too high. So a change in the barrier for electrons between insulators was no better than predicting none.", "caveats": ["By our own rule, a cell is partly crystallised if its cations' strongest Bragg peak is over half a perfect crystal's. Glassy ones have 0.15 to 0.4 of it, and some lie between.", "The hybrid's gaps of these glasses can miss those of real films by about 2 eV either way. Silica's is 9.9 eV against a measured 8.9 (Afanas'ev and Stesmans, 2000), and MgO's barriers on GaN are 2.3 eV for holes and 0.1 for electrons, against a measured 1.2 and 2.8 (Supardan and colleagues, 2019)."], "quench_ps": 14.7, "partly_crystallised": false, "gap_ev": {"r2scan": 2.86, "hse06": 3.886, "dielectric_dependent_pbe0": 4.181, "dielectric_dependent_pbe0_with_vibrations": 4.081}, "cations": {"Ba": {"anions_around": 7.25, "median_bond_angstrom": 2.781}, "Ti": {"anions_around": 5.333, "median_bond_angstrom": 1.914}}, "largest_force_left_ev_angstrom": 0.046, "structure_from_learned_potential": {"lattice_angstrom": [[11.063, 0.0, 0.0], [0.0, 11.063, 0.0], [0.0, 0.0, 11.063]], "sites_fractional": [["O", 0.2883, 0.12, 0.2251], ["O", 0.3928, 0.9547, 0.6301], ["Ti", 0.9935, 0.1055, 0.6035], ["O", 0.836, 0.5581, 0.9412], ["Ba", 0.4083, 0.5555, 0.8622], ["Ti", 0.0765, 0.4147, 0.8803], ["O", 0.609, 0.2369, 0.6723], ["O", 0.6338, 0.5491, 0.4503], ["Ti", 0.2557, 0.8312, 0.0644], ["O", 0.1445, 0.6815, 0.4095], ["O", 0.4703, 0.2485, 0.2363], ["O", 0.6679, 0.4516, 0.7891], ["Ti", 0.6164, 0.6195, 0.1627], ["O", 0.7856, 0.7965, 0.8522], ["O", 0.8159, 0.9321, 0.2221], ["Ti", 0.102, 0.3794, 0.6269], ["Ti", 0.3016, 0.2573, 0.1399], ["O", 0.0379, 0.8033, 0.805], ["Ti", 0.9132, 0.7086, 0.9015], ["O", 0.1099, 0.976, 0.6132], ["Ti", 0.7273, 0.4444, 0.9559], ["O", 0.1055, 0.2148, 0.5732], ["Ba", 0.8596, 0.8395, 0.4964], ["Ti", 0.9008, 0.5412, 0.599], ["O", 0.3944, 0.9013, 0.0235], ["Ti", 0.6404, 0.2881, 0.1663], ["O", 0.5101, 0.9876, 0.2718], ["O", 0.9568, 0.7477, 0.2996], ["Ti", 0.8122, 0.151, 0.3323], ["O", 0.9475, 0.1842, 0.2133], ["O", 0.7658, 0.4229, 0.5749], ["Ti", 0.65, 0.9473, 0.1885], ["O", 0.9465, 0.0766, 0.4469], ["Ti", 0.4059, 0.7914, 0.6383], ["O", 0.1619, 0.2957, 0.7951], ["O", 0.1542, 0.3356, 0.1824], ["Ti", 0.5521, 0.7014, 0.436], ["Ti", 0.6334, 0.5337, 0.6271], ["O", 0.5187, 0.1553, 0.4785], ["O", 0.6031, 0.5482, 0.0142], ["O", 0.7809, 0.6454, 0.6643], ["Ti", 0.8405, 0.7625, 0.1856], ["Ti", 0.2697, 0.0557, 0.6002], ["O", 0.6022, 0.4453, 0.2431], ["Ti", 0.4334, 0.4489, 0.2906], ["O", 0.8257, 0.1689, 0.6312], ["N", 0.4794, 0.107, 0.8553], ["Ti", 0.5643, 0.2471, 0.8477], ["O", 0.3368, 0.2135, 0.6407], ["O", 0.2426, 0.0515, 0.7861], ["N", 0.3841, 0.7568, 0.4727], ["N", 0.5563, 0.6953, 0.6265], ["Ti", 0.6686, 0.7972, 0.7306], ["Ti", 0.7639, 0.4812, 0.3425], ["O", 0.4921, 0.4478, 0.6283], ["O", 0.2728, 0.6668, 0.0467], ["N", 0.6853, 0.9421, 0.6512], ["O", 0.6392, 0.9875, 0.0247], ["O", 0.2932, 0.0593, 0.4388], ["Ti", 0.1255, 0.661, 0.7296], ["O", 0.3712, 0.4212, 0.134], ["O", 0.6569, 0.7831, 0.1359], ["O", 0.6571, 0.8021, 0.3822], ["Ti", 0.3056, 0.205, 0.8322], ["Ti", 0.4617, 0.2939, 0.5685], ["N", 0.7714, 0.6009, 0.2197], ["O", 0.1415, 0.9258, 0.9851], ["O", 0.9915, 0.3362, 0.9952], ["O", 0.0461, 0.4664, 0.4999], ["O", 0.2799, 0.7338, 0.7314], ["Ti", 0.2915, 0.7059, 0.3437], ["O", 0.9843, 0.0611, 0.7916], ["Ti", 0.4256, 0.1087, 0.3354], ["Ba", 0.1056, 0.0035, 0.2951], ["O", 0.5243, 0.8283, 0.8165], ["Ti", 0.9833, 0.3386, 0.1673], ["N", 0.9534, 0.3996, 0.7139], ["Ti", 0.5104, 0.9587, 0.9233], ["O", 0.749, 0.2975, 0.3502], ["O", 0.9317, 0.7709, 0.0495], ["O", 0.8662, 0.5913, 0.4367], ["Ti", 0.218, 0.5223, 0.1245], ["O", 0.4838, 0.6356, 0.2801], ["O", 0.252, 0.8285, 0.2305], ["Ti", 0.7932, 0.3174, 0.7089], ["O", 0.2069, 0.4557, 0.9708], ["O", 0.2786, 0.198, 0.9939], ["O", 0.5831, 0.2969, 0.0154], ["O", 0.7859, 0.3571, 0.1043], ["O", 0.2846, 0.5418, 0.2926], ["O", 0.4004, 0.3655, 0.4274], ["O", 0.0435, 0.5897, 0.8603], ["Ba", 0.8574, 0.0954, 0.9926], ["O", 0.0718, 0.5659, 0.1834], ["O", 0.4232, 0.3304, 0.8307], ["Ti", 0.021, 0.5886, 0.347], ["O", 0.7029, 0.1305, 0.1966], ["O", 0.724, 0.0524, 0.431], ["O", 0.7565, 0.2671, 0.8664], ["Ti", 0.6654, 0.0899, 0.5804], ["O", 0.1899, 0.5053, 0.7005], ["O", 0.0126, 0.67, 0.6147], ["Ti", 0.1042, 0.9582, 0.8172], ["O", 0.9314, 0.4301, 0.297]]}, "structure_after_r2scan": {"lattice_angstrom": [[11.285, 0.141, 0.015], [0.141, 10.843, 0.398], [0.015, 0.398, 11.242]], "sites_fractional": [["O", 0.3095, 0.1121, 0.222], ["O", 0.3851, 0.9463, 0.6265], ["Ti", 0.9962, 0.0982, 0.6042], ["O", 0.8253, 0.5657, 0.9242], ["Ba", 0.41, 0.5573, 0.8705], ["Ti", 0.0873, 0.4106, 0.8845], ["O", 0.6094, 0.2364, 0.6719], ["O", 0.6369, 0.5542, 0.451], ["Ti", 0.2504, 0.8393, 0.0647], ["O", 0.1421, 0.668, 0.4058], ["O", 0.4708, 0.2573, 0.2392], ["O", 0.6321, 0.4794, 0.7975], ["Ti", 0.618, 0.6237, 0.1617], ["O", 0.809, 0.8045, 0.8166], ["O", 0.819, 0.9271, 0.2227], ["Ti", 0.0975, 0.3729, 0.6363], ["Ti", 0.3151, 0.2553, 0.1333], ["O", 0.0564, 0.8, 0.813], ["Ti", 0.917, 0.7099, 0.8943], ["O", 0.1159, 0.9726, 0.6213], ["Ti", 0.7148, 0.4571, 0.9468], ["O", 0.1068, 0.211, 0.5795], ["Ba", 0.8482, 0.8379, 0.4802], ["Ti", 0.8935, 0.5417, 0.6038], ["O", 0.3933, 0.8948, 0.0234], ["Ti", 0.6351, 0.291, 0.1558], ["O", 0.5163, 0.9975, 0.2851], ["O", 0.9561, 0.7312, 0.2909], ["Ti", 0.8201, 0.1578, 0.3379], ["O", 0.9505, 0.1935, 0.2198], ["O", 0.7597, 0.4239, 0.5942], ["Ti", 0.6539, 0.9485, 0.2063], ["O", 0.952, 0.0739, 0.4498], ["Ti", 0.3933, 0.7811, 0.6139], ["O", 0.1614, 0.2842, 0.8049], ["O", 0.1676, 0.3196, 0.1875], ["Ti", 0.5482, 0.702, 0.4222], ["Ti", 0.623, 0.5369, 0.6322], ["O", 0.5223, 0.1576, 0.4837], ["O", 0.5995, 0.5571, 0.0187], ["O", 0.7711, 0.6471, 0.6533], ["Ti", 0.8403, 0.7595, 0.1784], ["Ti", 0.2675, 0.0604, 0.6048], ["O", 0.6055, 0.4418, 0.2458], ["Ti", 0.4378, 0.4446, 0.2834], ["O", 0.8286, 0.1592, 0.6272], ["N", 0.4823, 0.1008, 0.8562], ["Ti", 0.5617, 0.2455, 0.8457], ["O", 0.337, 0.2155, 0.6432], ["O", 0.2464, 0.046, 0.7876], ["N", 0.3799, 0.7535, 0.4537], ["N", 0.5483, 0.7041, 0.6205], ["Ti", 0.6677, 0.7959, 0.728], ["Ti", 0.7632, 0.4793, 0.3485], ["O", 0.4863, 0.4528, 0.6173], ["O", 0.2569, 0.6733, 0.0416], ["N", 0.6744, 0.9425, 0.6423], ["O", 0.6348, 0.0019, 0.0436], ["O", 0.2922, 0.0803, 0.4442], ["Ti", 0.1207, 0.6603, 0.726], ["O", 0.3737, 0.4276, 0.1261], ["O", 0.6608, 0.7883, 0.1348], ["O", 0.6478, 0.8104, 0.3627], ["Ti", 0.3127, 0.1962, 0.8338], ["Ti", 0.4629, 0.2957, 0.5729], ["N", 0.7718, 0.5962, 0.2178], ["O", 0.1353, 0.9383, 0.9893], ["O", 0.9966, 0.3428, 0.0083], ["O", 0.0454, 0.466, 0.5057], ["O", 0.2777, 0.7175, 0.7156], ["Ti", 0.2798, 0.6996, 0.3378], ["O", 0.9853, 0.0647, 0.7897], ["Ti", 0.4299, 0.1156, 0.345], ["Ba", 0.1206, 0.0254, 0.3022], ["O", 0.5572, 0.8222, 0.8462], ["Ti", 0.0051, 0.3508, 0.1744], ["N", 0.9508, 0.3893, 0.7168], ["Ti", 0.522, 0.9515, 0.9397], ["O", 0.754, 0.2981, 0.3744], ["O", 0.9204, 0.7718, 0.0395], ["O", 0.8634, 0.5834, 0.4397], ["Ti", 0.2203, 0.5227, 0.121], ["O", 0.4876, 0.6348, 0.2747], ["O", 0.2387, 0.8321, 0.2264], ["Ti", 0.803, 0.3004, 0.706], ["O", 0.2108, 0.451, 0.9735], ["O", 0.291, 0.1932, 0.9943], ["O", 0.5707, 0.2926, 0.0101], ["O", 0.7687, 0.3613, 0.0911], ["O", 0.2884, 0.5413, 0.28], ["O", 0.4055, 0.367, 0.4252], ["O", 0.0381, 0.5822, 0.8581], ["Ba", 0.8652, 0.1137, 0.0092], ["O", 0.0716, 0.5398, 0.1853], ["O", 0.4212, 0.3282, 0.8204], ["Ti", 0.0156, 0.5741, 0.3499], ["O", 0.7099, 0.1394, 0.2055], ["O", 0.7304, 0.0499, 0.4295], ["O", 0.7476, 0.2744, 0.8605], ["Ti", 0.6668, 0.096, 0.5723], ["O", 0.1771, 0.4969, 0.7107], ["O", 0.0018, 0.6726, 0.6191], ["Ti", 0.1066, 0.961, 0.8215], ["O", 0.9297, 0.4241, 0.3045]]}, "run_times": ["r²SCAN and HSE06 on the channel's crystal in our DFT code (8 atoms): 8 s on 16 vCPUs (Intel Xeon).", "melt, quench and vibrations of the glass with PET-MAD, 6 runs (104 atoms): 1,143 to 1,700 s each on 4 vCPUs (Intel Xeon).", "r²SCAN relaxation of the glass in our DFT code, 6 runs (104 atoms): 230 to 716 s each on 16 vCPUs (AMD EPYC, Intel Xeon).", "levels of the glass in our DFT code, once with HSE06 and twice with dielectric-dependent PBE0, 6 runs (104 atoms): 308 to 1,973 s each on 16 vCPUs (AMD EPYC, Intel Xeon).", "melt and quench of the insulator on the channel with PET-MAD, 10 runs (280 atoms): 973 to 1,430 s each on 16 vCPUs (AMD EPYC, Intel Xeon).", "r²SCAN relaxation of the stack in our DFT code, 10 runs (376 atoms): 237 to 542 s each on 16 vCPUs (AMD EPYC, Intel Xeon)."]}